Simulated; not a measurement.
{"formula": "YCrB4", "space_group": "Pbam", "property": "plasma frequency and Fermi velocity", "method": {"name": "r²SCAN", "program": "The DFT code and BoltzTraP2 26.3.1", "known_error": "In our tests on 28 metals, its plasma frequencies missed the measured ones by 13% in the median and were mostly too high, most of all in the magnets Fe and FeSn, at 1.7 and 2.6 times the measured."}, "notes": ["BoltzTraP2 interpolated the bands from 402 irreducible k-points. The sums over the Fermi surface are at 300 K, without spin–orbit coupling. The plasma frequency is Drude's, unscreened. All electrons are taken to have one mean free path λ, which isn't calculated. Correlations that make electrons heavier are left out.", "These are the figures of the magnetic order that is given, and can change much with that order.", "The remaining notes are on the crystal's structure and ground state.", "r²SCAN can give a metal moments that are too large, or that the real one lacks, and can choose the wrong order."], "caution": "Some of these results are doubtful; see the notes after them.", "structure": {"cell": {"a": 5.942, "b": 11.489, "c": 3.458}, "sites": [["Y", "4g", 0.1239, 0.1512, 0], ["Cr", "4g", 0.1262, 0.4173, 0], ["B", "4h", 0.0251, 0.691, 0.5], ["B", "4h", 0.113, 0.5465, 0.5], ["B", "4h", 0.1377, 0.9678, 0.5], ["B", "4h", 0.2179, 0.8155, 0.5]], "relaxed_in": "r²SCAN", "starting_structure": "a measured one from the Crystallography Open Database"}, "values": {"plasma_frequency_eV": 0.73, "rms_fermi_velocity_1e5_m_per_s": 2.34, "resistivity_times_mean_free_path_1e-16_ohm_m2": 222, "lowest_plasma_frequency_eV": 0.63, "highest_plasma_frequency_eV": 0.78, "resistivity_times_mean_free_path_along_best_axis_1e-16_ohm_m2": 192, "resistivity_times_mean_free_path_along_worst_axis_1e-16_ohm_m2": 291}, "ground_state": {"method": "r²SCAN", "program": "dft", "energy_above_hull_meV_per_atom": 0, "magnetic_order": "antiferromagnetic"}, "notes_on_the_results": {"notes": ["The plasma frequency is 0.78 eV along b, 0.78 along c and 0.63 along a, with a root mean square of 0.73.", "The resistivity times λ is 192 × 10⁻¹⁶ Ω m² along b, 204 along c and 291 along a, with a harmonic mean of 222.", "In this method it has few carriers, whose number rests on a slight overlap of the bands, so these figures are only rough."]}, "run_times": {"this_property": ["r²SCAN single point with band energies, 5 runs (24 atoms, 360 k-points, spin-polarised): from 53 s (bands at 66 k-points) to 3.6 min (bands at 320 k-points) on 16 vCPUs, summing to 12 min.", "BoltzTraP2, band interpolation and Boltzmann transport, 3 runs (24 atoms, 8 bands): from 3 s (66 irreducible k-points) to 4 s (402 irreducible k-points) on 4 vCPUs (AMD EPYC), summing to 10 s.", "Together these used 3.1 vCPU-hours."]}}